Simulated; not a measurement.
{"material": "amorphous SiO₂/largely crystalline HfO₂ with an oxide layer of 75% Zr and 25% P", "family": "dipole layers between amorphous silica and largely crystalline hafnia", "design": {"dopant": "P", "codopant": "Zr", "share": 75}, "added_cations_1e14_per_cm2": {"P": 1.81, "Zr": 5.44}, "method": "Learned potentials made this structure. NEP89 quenched the two films, and PET-MAD relaxed them, and then, with every mass set to 25 u, melted the middle of the stack at 5000 K, held it at 3200 K for 4.5 ps, cooled it to 1400 K in 9 ps and then to 100 K, and relaxed it. r²SCAN at 500 eV (PAW, Γ point, dipole correction) then relaxed it for up to 12 steps, towards 0.12 eV/Å. Atoms tagged 0 stayed where the potentials put them, and those tagged 2 moved as one body. The undoped stacks' and crystalline oxides' values were calculated beforehand in the DFT code, with the same PAW files. A threshold shift is the vacuum step of a blank, which is the same stack with a layer of HfO₂, less this stack's. In trials with P alone, no chain of bonds joined the silica to the hafnia in 3 of 16 cells. The shift of such a cell is that of two separate faces with the oxide between them, and not of a bonded gate stack.", "check_against_measurements": "This method missed its check: for six elements, differences between mean shifts were 0.32 V off, where 0.25 was allowed and predicting no change gives 0.44. That supports a large change's direction, and not its size. The other quantities are unchecked. No measured shift was compared for P. No measured shift was compared for Zr.", "limits": "There is no silicon channel, gate metal or fixed charge, and the layer was put at the interface by hand. The potentials have no explicit long-range electrostatics. PET-MAD's energies favour large dipoles more than r²SCAN's do, so it probably exaggerates differences between layers. The slab's free faces can set its gap. The melt's height is fixed by an assumed volume for each oxide, which the added thickness mostly repeats.", "note": "This is one small glass. Its step scatters from glass to glass by 0.6 to 1.2 V, depending on the layer, so only the mean of many is a prediction. A state's shares are as the DFT code divides it among the atoms, and another division would give other shares.", "zero_of_the_shifts": "The blank only adds HfO₂ to HfO₂, which should shift nothing, yet its vacuum step lies 0.26 ± 0.05 V from that of the stack with no layer, for an unknown cause. So the zero of these shifts is unsure by about that much, and those from the blank were mostly more negative than the measured ones. This layer's mean shift is negative from the blank and positive from the stack with no layer, so the calculation doesn't show which way it moves a threshold.", "threshold_shift_of_all_cells_V": {"mean": -0.114, "standard_error": 0.075, "cells": 125, "mean_from_the_stack_with_no_layer": 0.138}, "r2SCAN": {"vacuum_step_hafnia_less_silica_eV": -0.275, "slab_gap_eV": 4.545, "highest_filled_state_shares": {"O": 0.95, "Si": 0.0, "Hf": 0.04, "Zr": 0.0, "P": 0.0}, "lowest_empty_state_shares": {"O": 0.39, "Si": 0.0, "Hf": 0.59, "Zr": 0.01, "P": 0.0}, "threshold_shift_V": -0.459, "largest_force_left_eV_per_angstrom": 0.099, "dopants": {"P": {"effective_coordination_number": 3.98, "oxygen_bond_angstrom": 1.53, "share_of_its_oxygens_on_Si": 0.12, "share_of_its_oxygens_on_Hf": 0.38}, "Zr": {"effective_coordination_number": 4.91, "oxygen_bond_angstrom": 2.065, "share_of_its_oxygens_on_Si": 0.25, "share_of_its_oxygens_on_Hf": 0.46}}, "Si_O_Si_bridges": 44, "oxygens_on_one_Si": 7, "O_O_bonds": 0}, "structure_from_the_learned_potentials": {"cell_angstrom": [10.5, 10.5, 30.0], "elements": "O O Si O O O O O O O Si O O O Si Si O O Si Si O O Si Si O O Si O Si Si O Si Si Si Si Si O Si Si O Si O Si O O O O O Si O O O O O O Si O O O O O O O Si O O Si O O O O O O Hf Hf Hf O O O Hf O O O O O Hf O O O Hf Hf Hf O O O Hf O O O O O Hf O O O O O O O Hf O O O O Hf O Hf O O Hf Hf O O O Hf O O O O O Hf O Hf Hf Hf Hf O Hf O O O Hf O Hf O Zr O O O O O O O O O O O Zr Zr O O P P O Zr Zr O O Zr", "tags": "1010001011010010111101101000001110001111111110101111000010000010000101112211222121112211111212222121121221212212111112122111222222211112111222211111111111111111111111111", "positions_angstrom": [[8.498, 8.784, 10.34], [10.096, 2.97, 6.411], [1.081, 9.857, 11.641], [10.276, 7.886, 8.535], [8.275, 9.634, 7.891], [0.673, 5.413, 7.653], [8.1, 4.613, 10.822], [6.567, 9.819, 5.746], [1.22, 6.398, 10.126], [0.931, 0.791, 12.435], [7.968, 6.648, 6.76], [1.15, 3.797, 16.576], [10.433, 0.871, 7.956], [6.603, 4.826, 8.752], [6.375, 7.377, 12.357], [10.237, 1.318, 6.401], [4.968, 1.376, 13.514], [8.243, 2.198, 13.562], [8.032, 1.638, 12.095], [1.628, 5.019, 10.834], [8.426, 7.992, 5.904], [3.825, 2.657, 11.501], [4.145, 4.258, 12.263], [3.906, 7.888, 8.31], [2.721, 5.078, 12.073], [9.047, 0.356, 5.777], [1.273, 0.52, 8.787], [5.052, 3.951, 6.931], [8.095, 9.594, 6.278], [8.754, 8.41, 8.843], [5.36, 4.583, 11.245], [4.034, 9.133, 11.264], [3.116, 2.724, 9.93], [2.573, 0.771, 6.247], [4.541, 2.48, 7.382], [5.128, 10.182, 6.412], [2.523, 9.137, 11.869], [1.207, 1.3, 13.97], [8.763, 9.076, 11.896], [7.804, 8.095, 12.731], [6.648, 5.182, 10.378], [5.126, 8.431, 12.215], [5.047, 1.43, 11.946], [2.547, 4.204, 9.758], [2.122, 2.612, 14.095], [2.347, 10.496, 7.683], [6.109, 6.384, 13.572], [4.578, 6.407, 8.162], [9.387, 3.702, 10.433], [0.259, 4.226, 11.17], [6.561, 6.723, 10.86], [9.067, 2.226, 10.985], [7.896, 7.128, 8.329], [5.435, 1.147, 7.093], [3.135, 2.264, 6.586], [9.962, 4.317, 7.374], [8.263, 0.055, 12.184], [4.354, 2.448, 8.988], [2.32, 7.533, 8.072], [6.473, 6.124, 6.403], [8.878, 5.3, 6.65], [1.109, 0.936, 5.566], [4.062, 8.463, 9.804], [0.96, 6.769, 8.547], [9.624, 3.639, 8.82], [4.681, 8.892, 7.297], [5.628, 5.337, 7.554], [1.899, 1.757, 9.63], [3.78, 10.468, 5.488], [10.358, 8.922, 12.171], [2.175, 10.476, 14.395], [0.912, 10.026, 10.017], [5.746, 5.533, 22.502], [7.0, 2.031, 24.083], [8.558, 0.354, 19.125], [3.187, 0.334, 19.132], [8.469, 5.535, 22.688], [5.746, 2.032, 22.501], [5.708, 0.282, 24.458], [0.729, 5.492, 20.444], [5.707, 7.288, 24.458], [9.738, 3.801, 20.844], [9.97, 5.471, 18.802], [10.038, 2.088, 19.001], [0.454, 3.784, 24.45], [9.585, 7.284, 22.976], [7.299, 5.052, 19.453], [6.367, 8.323, 15.785], [9.62, 8.997, 18.968], [5.841, 9.764, 16.906], [0.508, 1.962, 17.177], [7.003, 9.03, 24.083], [7.029, 0.173, 20.573], [3.221, 2.034, 22.698], [5.749, 9.029, 22.5], [9.583, 3.784, 22.975], [0.454, 0.283, 24.45], [4.591, 7.339, 20.866], [8.47, 9.033, 22.69], [1.985, 1.919, 18.698], [0.703, 7.054, 17.073], [4.333, 7.286, 22.988], [2.903, 8.746, 16.115], [8.15, 7.282, 24.506], [2.895, 3.784, 24.51], [1.857, 3.905, 20.533], [5.707, 3.786, 24.458], [7.136, 9.497, 18.384], [8.148, 3.784, 24.502], [1.745, 9.032, 24.083], [9.142, 0.866, 17.117], [0.453, 7.284, 24.45], [4.986, 3.743, 20.827], [9.135, 3.546, 16.937], [5.602, 5.632, 20.346], [7.454, 2.224, 19.194], [5.781, 1.878, 20.287], [0.496, 5.528, 22.494], [6.621, 0.937, 15.984], [1.747, 5.531, 24.082], [7.002, 5.534, 24.083], [9.88, 7.247, 20.845], [4.471, 0.23, 20.831], [10.49, 1.537, 15.028], [9.584, 0.284, 22.977], [3.218, 9.036, 22.697], [2.894, 0.284, 24.512], [3.219, 5.535, 22.696], [0.493, 2.032, 22.496], [8.15, 0.282, 24.505], [4.334, 0.284, 22.989], [9.824, 0.241, 20.802], [8.656, 7.203, 19.008], [0.628, 9.07, 20.347], [5.801, 9.048, 20.23], [4.335, 3.786, 22.986], [6.741, 3.393, 15.404], [0.927, 2.151, 20.47], [1.848, 9.315, 18.708], [0.495, 9.029, 22.495], [8.466, 2.033, 22.689], [1.747, 2.033, 24.082], [2.893, 7.284, 24.511], [8.728, 3.78, 19.019], [6.514, 1.887, 11.472], [2.332, 7.546, 17.834], [5.778, 5.543, 16.716], [4.466, 0.203, 11.096], [3.276, 5.948, 16.518], [4.168, 0.358, 15.947], [4.306, 5.348, 18.677], [1.866, 0.467, 16.758], [4.316, 4.07, 13.834], [4.828, 1.443, 18.62], [6.99, 7.419, 20.095], [8.745, 5.645, 14.853], [4.091, 3.678, 16.607], [8.311, 2.076, 15.583], [7.043, 6.445, 15.406], [0.958, 5.604, 14.715], [4.535, 9.173, 18.513], [2.766, 10.212, 15.798], [4.409, 5.102, 17.172], [1.867, 0.313, 20.719], [2.344, 4.406, 15.06], [10.078, 5.501, 16.283], [1.781, 7.06, 19.785], [8.377, 6.706, 17.117], [5.177, 2.344, 15.271]]}, "structure_after_r2SCAN": {"cell_angstrom": [10.5, 10.5, 30.0], "elements": "O O Si O O O O O O O Si O O O Si Si O O Si Si O O Si Si O O Si O Si Si O Si Si Si Si Si O Si Si O Si O Si O O O O O Si O O O O O O Si O O O O O O O Si O O Si O O O O O O Hf Hf Hf O O O Hf O O O O O Hf O O O Hf Hf Hf O O O Hf O O O O O Hf O O O O O O O Hf O O O O Hf O Hf O O Hf Hf O O O Hf O O O O O Hf O Hf Hf Hf Hf O Hf O O O Hf O Hf O Zr O O O O O O O O O O O Zr Zr O O P P O Zr Zr O O Zr", "tags": "1010001011010010111101101000001110001111111110101111000010000010000101112211222121112211111212222121121221212212111112122111222222211112111222211111111111111111111111111", "positions_angstrom": [[8.47, 8.798, 10.329], [10.096, 2.97, 6.411], [1.06, 9.802, 11.578], [10.276, 7.886, 8.535], [8.275, 9.634, 7.891], [0.673, 5.413, 7.653], [8.115, 4.63, 10.815], [6.567, 9.819, 5.746], [1.202, 6.384, 10.124], [0.9, 0.782, 12.264], [7.968, 6.648, 6.76], [1.122, 3.742, 16.377], [10.433, 0.871, 7.956], [6.603, 4.826, 8.752], [6.341, 7.373, 12.3], [10.237, 1.318, 6.401], [4.975, 1.329, 13.422], [8.118, 2.276, 13.416], [7.977, 1.611, 11.993], [1.618, 5.001, 10.822], [8.426, 7.992, 5.904], [3.818, 2.654, 11.458], [4.167, 4.24, 12.222], [3.906, 7.888, 8.31], [2.732, 5.055, 12.045], [9.047, 0.356, 5.777], [1.273, 0.52, 8.787], [5.052, 3.951, 6.931], [8.095, 9.594, 6.278], [8.754, 8.41, 8.843], [5.373, 4.554, 11.199], [4.002, 9.121, 11.244], [3.103, 2.729, 9.91], [2.573, 0.771, 6.247], [4.541, 2.48, 7.382], [5.128, 10.182, 6.412], [2.49, 9.065, 11.821], [1.171, 1.256, 13.806], [8.74, 9.061, 11.89], [7.776, 8.065, 12.708], [6.66, 5.184, 10.367], [5.121, 8.461, 12.188], [5.015, 1.4, 11.862], [2.529, 4.204, 9.722], [2.149, 2.515, 13.958], [2.347, 10.496, 7.683], [6.043, 6.296, 13.426], [4.578, 6.407, 8.162], [9.381, 3.688, 10.428], [0.263, 4.188, 11.164], [6.535, 6.736, 10.797], [9.03, 2.194, 10.901], [7.896, 7.128, 8.329], [5.435, 1.147, 7.093], [3.135, 2.264, 6.586], [9.962, 4.317, 7.374], [8.255, 0.043, 12.195], [4.354, 2.448, 8.988], [2.32, 7.533, 8.072], [6.473, 6.124, 6.403], [8.878, 5.3, 6.65], [1.109, 0.936, 5.566], [4.07, 8.437, 9.797], [0.96, 6.769, 8.547], [9.624, 3.639, 8.82], [4.681, 8.892, 7.297], [5.628, 5.337, 7.554], [1.89, 1.755, 9.625], [3.78, 10.468, 5.488], [10.335, 8.89, 12.138], [2.043, 10.368, 14.212], [0.918, 9.968, 9.956], [5.615, 5.429, 22.214], [6.87, 1.927, 23.795], [8.443, 0.236, 18.874], [3.043, 0.215, 18.834], [8.338, 5.431, 22.401], [5.616, 1.927, 22.213], [5.578, 0.178, 24.17], [0.633, 5.388, 20.174], [5.576, 7.184, 24.17], [9.622, 3.704, 20.569], [9.882, 5.351, 18.528], [9.941, 1.986, 18.747], [0.323, 3.679, 24.162], [9.455, 7.179, 22.688], [7.235, 5.029, 19.16], [6.293, 8.216, 15.565], [9.488, 8.872, 18.719], [5.714, 9.644, 16.67], [0.424, 1.902, 16.937], [6.872, 8.926, 23.795], [6.909, 0.094, 20.318], [3.091, 1.93, 22.41], [5.619, 8.924, 22.212], [9.453, 3.679, 22.687], [0.324, 0.178, 24.163], [4.47, 7.245, 20.585], [8.34, 8.928, 22.402], [1.905, 1.843, 18.439], [0.842, 6.801, 16.931], [4.202, 7.182, 22.7], [2.791, 8.62, 15.903], [8.02, 7.177, 24.218], [2.765, 3.679, 24.222], [1.754, 3.802, 20.272], [5.577, 3.681, 24.17], [6.988, 9.401, 18.152], [8.018, 3.679, 24.214], [1.615, 8.928, 23.795], [9.055, 0.759, 16.878], [0.323, 7.179, 24.163], [4.91, 3.659, 20.47], [9.11, 3.437, 16.711], [5.513, 5.569, 20.08], [7.336, 2.14, 18.912], [5.659, 1.769, 19.977], [0.366, 5.423, 22.206], [6.523, 0.8, 15.768], [1.616, 5.427, 23.794], [6.872, 5.429, 23.795], [9.744, 7.116, 20.563], [4.34, 0.136, 20.527], [10.43, 1.506, 14.818], [9.454, 0.18, 22.689], [3.088, 8.932, 22.41], [2.764, 0.18, 24.225], [3.089, 5.431, 22.408], [0.363, 1.927, 22.208], [8.02, 0.178, 24.217], [4.204, 0.18, 22.701], [9.703, 0.142, 20.527], [8.535, 7.058, 18.796], [0.514, 8.939, 20.069], [5.674, 8.956, 19.973], [4.205, 3.682, 22.698], [6.638, 3.284, 15.404], [0.825, 2.043, 20.208], [1.744, 9.166, 18.455], [0.365, 8.924, 22.208], [8.336, 1.928, 22.401], [1.617, 1.929, 23.794], [2.763, 7.179, 24.223], [8.624, 3.673, 18.766], [6.474, 1.795, 11.317], [2.433, 7.403, 17.715], [5.793, 5.456, 16.609], [4.366, 0.197, 11.029], [3.338, 5.93, 16.121], [4.032, 0.241, 15.739], [4.107, 5.531, 18.389], [1.739, 0.333, 16.57], [4.32, 4.008, 13.782], [4.753, 1.255, 18.282], [6.872, 7.338, 19.876], [8.695, 5.504, 14.649], [4.033, 3.643, 16.519], [8.203, 1.984, 15.416], [7.035, 6.344, 15.243], [0.89, 5.51, 14.473], [4.386, 8.993, 18.24], [2.638, 10.078, 15.605], [4.366, 5.102, 16.924], [1.747, 0.196, 20.43], [2.305, 4.368, 14.871], [10.061, 5.412, 16.083], [1.694, 6.993, 19.651], [8.392, 6.683, 16.854], [5.074, 2.238, 15.23]]}, "run_times": ["melt and quench of 2 cells with the learned potential PET-MAD, 64 runs (169 atoms): 2,249 to 5,240 s each on 4 vCPUs (AMD EPYC, Intel Xeon).", "r²SCAN relaxation, 126 runs (169 atoms): 118 to 813 s each on 16 vCPUs (AMD EPYC, Intel Xeon).", "HSE06 single point, 3 runs (169 atoms): 500 to 731 s each on 16 vCPUs (AMD EPYC)."]}